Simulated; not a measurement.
{"formula": "Sr2EuTe3", "space_group": "P-3m1", "property": "band gap", "method": {"name": "HSE06, without phonons or spin–orbit coupling", "program": "our DFT code", "known_error": "In our tests on three rock-salt chalcogenides of divalent europium, HSE06's gap was 1 to 1.5 eV narrower than the measured one, and we have no test on its other compounds."}, "notes": ["The least direct gap is taken within one spin.", "With divalent europium this gap depends on the code: VASP's is usually about 0.3 eV narrower than our DFT code's.", "Spin–orbit coupling, which is left out, may narrow this gap.", "In our tests on 257 tellurides, it took 0.2 eV off the gap in the median, and up to 0.6.", "HSE06 with spin–orbit coupling isn't set up here for magnets.", "The remaining notes are on the crystal's structure and ground state.", "r²SCAN can make the volume of a compound of divalent Eu 5% too small.", "r²SCAN puts europium's filled 4f states too high, so the real gap may be much wider than r²SCAN's.", "r²SCAN+rVV10 can choose the wrong magnetic order, or give one to a crystal that really has none."], "caution": "The crystal's structure or ground state is in some doubt; see the notes after the results.", "structure": {"cell": {"a": 4.68, "c": 11.474}, "sites": [["Sr", "2d", "1/3", "2/3", 0.3315], ["Eu", "1a", 0, 0, 0], ["Te", "1b", 0, 0, 0.5], ["Te", "2d", "1/3", "2/3", 0.8376]], "relaxed_in": "r²SCAN+rVV10", "starting_structure": "a calculated one from the Open Quantum Materials Database"}, "values": {"band_gap_eV": 1.59, "gap_type": "indirect", "valence_top_at": "Γ", "conduction_bottom_at": "M", "least_direct_gap_eV": 1.87, "least_direct_gap_at": "M", "band_gap_with_spin_orbit_eV": null}, "ground_state": {"method": "r²SCAN+rVV10", "program": "our DFT code", "energy_above_hull_meV_per_atom": 5, "band_gap_eV": 0.09, "band_gap_with_spin_orbit_eV": 0.0, "magnetic_order": "ferromagnetic", "kind_of_order_is_decided_in_this_method": false}, "notes_on_the_results": {"notes": ["Both edges belong to the majority spin.", "The remaining notes are on the crystal's structure and ground state.", "The magnetic order is undecided, since the lowest states are too close to rank with confidence."]}, "run_times": {"this_property": ["Our DFT code, HSE06 single point with band energies (6 atoms, 50 k-points, bands at 5 k-points, spin-polarised): 62 s on 16 vCPUs (Intel Xeon)."]}}